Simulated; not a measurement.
{"title": "HCl replacing OSi(CH₃)₃ on (*O)₃Si(OSi(CH₃)₃), on amorphous SiO₂ with 2.1 OSiMe₃ and 2.1 OH per nm², at site 1", "sort": "exchange of an end group", "process": "chemical etching, by neutral molecules or atoms in a vacuum, with no ions, light or solvent", "equation": "(*O)₃Si(OSi(CH₃)₃) + HCl(g) → (*O)₃SiCl + Si(CH₃)₃(OH)(g)", "notation": "A star marks an atom that is bound to the rest of the solid, a dot a dangling bond, and (g) one molecule or atom in the gas.", "surface": "amorphous SiO₂ with 2.1 OSiMe₃ and 2.1 OH per nm². The values are those of this slab's site 1 alone, and a glass's other sites can differ widely, even with the same formula.", "molecules": ["HCl, hydrogen chloride"], "series": [{"series": "A molecule breaks one of a surface atom's bonds (the proton's relay: none; the surface: amorphous SiO₂ with 2.1 OSiMe₃ and 2.1 OH per nm²; the site: 1; the bond: to OSi(CH₃)₃; the atom's end groups: (OSi(CH₃)₃); the atom's bonds to the solid: 3)", "what_changes": "the etchant", "here": "HCl"}], "method": {"slab": "The slab was cut from a glass that the learned potential PET-MAD-S 1.6 quenched from the melt, and that r²SCAN+rVV10 relaxed to zero stress. Its lower part is held, and the cut bonds there are capped with H or OH. That potential chose which silanols to condense, and annealed the top, and r²SCAN+rVV10 then chose among several forms. SiMe₃ took the place of H in half of the silanols. For this record DFT relaxed all but the 34 held atoms of the slab's 137 (Si₃₂C₉H₃₆O₆₀), in a periodic cell of 12.05 by 12.04 Å at 91° (1.45 nm²) that is 27.5 Å high. The cell's sides and the held atoms' places were set beforehand, with our DFT code, another plane-wave PAW code.", "dft": "Plane-wave PAW DFT in VASP 6.6.1, with a cutoff of 500 eV, the Γ point alone, Gaussian smearing of 0.01 eV and a dipole correction. Each gas is one molecule in a box, at the same cutoff. The PAW datasets are VASP's C_GW_new, Cl_h, H_GW, O_GW_new and Si, whose projectors are applied in real space on slabs. Structures were converged on r²SCAN+rVV10's own forces, to 0.03 eV/Å unless a doubt says otherwise, by our optimiser, in which a learned potential only chooses the next point. Each energy is then a single point from a fresh start, with its total moment held at a whole number. Where a closed shell on a slab had orbitals that polarise easily, or a narrow gap, a start with opposed moments was tried too, and a triplet if that won, if the gap was narrow or, in r²SCAN+rVV10, if one atom had filled and empty levels close together. A molecule with a small gap was tried at other total moments. Other methods began from r²SCAN+rVV10's moments, and on a slab kept an open shell's total. The lowest state is given, and that search can miss a lower one. The values in HSE06-D3(BJ), rev-vdW-DF2 and RPBE are such single points on r²SCAN+rVV10's structures, and not those methods' own minima or saddles. RPBE has no dispersion term, so can put a state that dispersion binds, as it does a large adsorbed molecule, far too high. Short launches in RPBE start each run, seed its spins, and print the charges of r²SCAN+rVV10's orbitals, which they then hold still. Their energies and forces, of which VASP can warn, aren't used. HSE06's exact exchange is on VASP's coarser grid (PRECFOCK = Fast), which by an estimate puts about 1% of such cases off by 0.02 to 0.05 eV, or over 10% of a small value.", "search": "Paths were searched with the potential PET-MAD (PET-MAD-S 1.6, learned from r²SCAN without spin), with D3(BJ) added. From 1 choice of reacting atoms it relaxed 104 poses with the bonds half made, tried to climb from 12 of them to saddles, and drove the bonds from 10 other starts, and found 14 paths, repeats included. 8 of the lowest paths were then tried in DFT. The record gives one that runs downhill from the gas if there is one, and otherwise the lowest, preferring those without side reactions. Each saddle has a negative curvature in DFT, and was followed down on both sides. A lower path, or another reaction altogether, may exist. Any barrier between the gas and the path's start wasn't searched for in DFT. Beside those counts, a second search from 33 new starts, with another learned potential, offered DFT two further paths. The lowest product was also sought by a second search, from new starts.", "clusters": "A value “on a cluster” is the slab's in HSE06-D3(BJ), plus the named method's less HSE06-D3(BJ)'s on C3H13ClO4Si2, which is cut from each structure around the reacting atoms, with H on its 3 cut bonds. A gas is its own cluster. Those runs are PySCF's, all-electron and scalar-relativistic (X2C), with density fitting and no counterpoise correction. The functionals are in x2c-TZVPPall with added diffuse functions, and the VV10 and rVV10 terms are evaluated on densities that were converged without them. CCSD(T) is on restricted Hartree–Fock orbitals in x2c-TZVPPall, with a frozen core, and without the empty natural orbitals that MP2 and HSE06 hardly fill. MP2 adds those orbitals and the step to x2c-QZVPPall with diffuse functions, without extrapolating. Whatever the cluster leaves out, such as most of a molecule's binding by dispersion, stays the hybrid's. As a test of the cut, the change from r²SCAN+rVV10 to HSE06-D3(BJ) in the reaction energy differs by 0.06 eV between cluster and slab, or 10% of that value. In six steps of deposition, ωB97M-V's values on a cluster lay a mean 0.07 eV (6%) from its values on the whole slab in our DFT code, mostly binding more, and 0.19 eV (25%) for one adsorption.", "zero_point_terms": "They are harmonic, from the vibrations of 20 atoms at and around the reacting bonds, with all the others held. DFT's are from central differences of 0.03 Å, which soften the turning of an X–H, so that a free H₂'s or HF's reads up to about 200i cm⁻¹. "}, "known_errors": ["Where 17 saddles from the same search were set against experiments, mostly for small molecules on silicon and metals, r²SCAN+rVV10's energy from the gas was off by 0.38 eV on average (70% of their mean size), and too low in 16. Against seven measured activation energies of eliminations from silanes, halodisilanes and germanes in the gas, r²SCAN+rVV10 with zero-point terms was off by 0.18 eV on average (8%), and missed our mark on the changes between like reactions (0.28 eV off, or about 100% of their mean size). On those molecules ωB97M-V (7%) and CCSD(T) (5%) met our marks. The highest step of one atom's removal didn't predict the measured activation energies of eight whole etches of Si and SiO₂, and missed our mark. Three of those, all by halogens or their atoms, had a stage for which no path to a stable product was found, and the other five were off by 0.8 eV on average (about 80%). These checks, and any counts of repeated searches, are from calculations in our DFT code, another code. The quickest 26 of 28 steps that were searched afresh in both codes had the same sort of outcome, though in one a search found only a part of the path. Their r²SCAN+rVV10 barriers and other energies differed by a mean 0.018 eV (under 2%), and by at most 0.05 eV but for two reaction energies (0.13 and 0.28 eV), whose searches probably found different products. The other 2 weren't compared.", "In a random 44 steps with a whole barrier, a harder search from another seed moved that by a mean 0.04 eV (3%), and lowered no highest saddle by over 0.05 eV, but in two it found only a barrier 0.3 or 0.5 eV (5 or 48%) higher. Of eight with a partial or stray path, it lowered one by 1.05 eV (75% of those barriers' mean). Of 11 with no barrier, it gave a saddle in one. ", "Energies are electronic ones, extrapolated to no smearing, with no zero-point, thermal or entropy terms and no spin–orbit coupling. They hold for this slab and coverage, and the slab's size wasn't varied for this case."], "doubts": ["This is one patch of 1.5 nm² of one glass, whose sites differ from each other and from other patches'. It has strained small rings, and hollows about 5 Å deep.", "Some of these results are doubtful; see the notes after them."], "reacting_bonds": {"mechanism_searched": "The reacting Si atom gains Cl, and the O atom from which it parts gains H.", "site_and_mechanism": "directly", "bonds_to_form": ["Si79–Cl138", "O96–H139"], "bonds_to_break": ["Cl138–H139", "Si79–O96"]}, "outcome": "One saddle was found on the path.", "values": [{"quantity": "barrier, for a later part of the step", "definition": "The energy of the saddle less that of the adsorbed complex. The path itself starts 1.22 eV above the latter, and no barrier between those two was calculated.", "eV": {"r²SCAN+rVV10": 1.36, "CCSD(T) on a cluster": 1.58, "HSE06-D3(BJ)": 1.44, "rev-vdW-DF2": 1.33, "RPBE": 1.88, "ωB97M-V on a cluster": 1.43}, "agreement": "The slab's 3 methods with dispersion span 0.11 eV, or 8% of r²SCAN+rVV10's value.", "zero_point_term_to_add_eV": {"r²SCAN+rVV10": 0.05}}, {"quantity": "saddle's energy from the gas, for a later part of the step", "definition": "The energy of the saddle less that of the reactants apart. It's negative where the saddle lies below the gas's level.", "eV": {"r²SCAN+rVV10": 0.96, "CCSD(T) on a cluster": 1.19, "HSE06-D3(BJ)": 1.04, "rev-vdW-DF2": 0.95, "RPBE": 1.73, "ωB97M-V on a cluster": 1.04}, "agreement": "The slab's 3 methods with dispersion agree on the sign, and span 0.09 eV, or 9% of r²SCAN+rVV10's value. RPBE, without dispersion, has the same sign as r²SCAN+rVV10.", "zero_point_term_to_add_eV": {"r²SCAN+rVV10": 0.11}}, {"quantity": "reverse barrier, for a part of the step", "definition": "The energy of the saddle less that of the path's end.", "eV": {"r²SCAN+rVV10": 0.83, "CCSD(T) on a cluster": 0.92, "HSE06-D3(BJ)": 0.88, "rev-vdW-DF2": 0.75, "RPBE": 0.89, "ωB97M-V on a cluster": 0.84}, "agreement": "The slab's 3 methods with dispersion span 0.13 eV, or 16% of r²SCAN+rVV10's value.", "zero_point_term_to_add_eV": {"r²SCAN+rVV10": -0.01}}, {"quantity": "adsorption energy", "definition": "The energy of the adsorbed complex less that of the reactants apart. It's negative where the gas binds, before it reacts. Only places near the reacting sites were searched.", "eV": {"r²SCAN+rVV10": -0.4, "CCSD(T) on a cluster": -0.39, "HSE06-D3(BJ)": -0.41, "rev-vdW-DF2": -0.38, "RPBE": -0.15, "ωB97M-V on a cluster": -0.39}, "agreement": "The slab's 3 methods with dispersion agree on the sign, and span 0.03 eV, or 7% of r²SCAN+rVV10's value. RPBE, without dispersion, has the same sign as r²SCAN+rVV10.", "zero_point_term_to_add_eV": {"r²SCAN+rVV10": 0.05}}, {"quantity": "reaction energy", "definition": "The energy of the products apart less that of the reactants apart. It's negative where the step releases energy. The surface after was relaxed from this path's end, and may not be in its lowest form.", "eV": {"r²SCAN+rVV10": 0.61, "CCSD(T) on a cluster": 0.75, "HSE06-D3(BJ)": 0.65, "rev-vdW-DF2": 0.59, "RPBE": -0.01, "ωB97M-V on a cluster": 0.69}, "agreement": "The slab's 3 methods with dispersion agree on the sign, and span 0.06 eV, or 10% of r²SCAN+rVV10's value.", "zero_point_term_to_add_eV": {"r²SCAN+rVV10": 0.04}}, {"quantity": "reaction energy before anything leaves", "definition": "The energy of the path's end less that of the reactants apart.", "eV": {"r²SCAN+rVV10": 0.13, "CCSD(T) on a cluster": 0.27, "HSE06-D3(BJ)": 0.15, "rev-vdW-DF2": 0.19, "RPBE": 0.84, "ωB97M-V on a cluster": 0.2}, "agreement": "The slab's 3 methods with dispersion agree on the sign, and span 0.06 eV, or 46% of r²SCAN+rVV10's value. RPBE, without dispersion, has the same sign as r²SCAN+rVV10.", "zero_point_term_to_add_eV": {"r²SCAN+rVV10": 0.12}}, {"quantity": "desorption energy of what leaves", "definition": "The energy of the products apart less that of the path's end. It includes the surface's relaxation afterwards, and no barrier to it was searched for.", "eV": {"r²SCAN+rVV10": 0.48, "CCSD(T) on a cluster": 0.48, "HSE06-D3(BJ)": 0.5, "rev-vdW-DF2": 0.39, "RPBE": -0.85, "ωB97M-V on a cluster": 0.49}, "agreement": "The slab's 3 methods with dispersion agree on the sign, and span 0.11 eV, or 23% of r²SCAN+rVV10's value. RPBE, without dispersion, has the opposite sign to r²SCAN+rVV10.", "zero_point_term_to_add_eV": {"r²SCAN+rVV10": -0.08}}], "notes": ["Where two minima follow each other on the path, the saddle between them wasn't located. They can differ in conformation or in bonding.", "A separate search over sites and conformers found no product of this equation alone that lies more than 0.05 eV below this path's.", "No rate is given, since the barrier or the vibrations that were calculated don't support one."], "states": {"about": "All of these are r²SCAN+rVV10's, unless a key names another method. An atom's number is its place in the cell, and a bonded neighbour is any atom within about 1.3 times the sum of the covalent radii, which at a saddle can be a mere contact. Energies count from the surface before the step, with any arriving gas far away. An imaginary wavenumber is from DFT's curvature along a direction that the optimiser's model gave, so its size is roughly a lower limit. Stiff vibrations are the harmonic ones above 1300 cm⁻¹, of the atoms around the reacting bonds alone. A slab's gap and edges are those of the whole thin slab at its k-points, surface states and underside included, so they aren't the material's own. Where a molecule has no bound empty level, its LUMO is a state of its box. The dipole is the whole cell's, and is positive where its positive end is on top. Bader's charges are from VASP's smooth valence density, in basins that critic2 found, and in tests lay up to 0.23 e from those of our DFT code (about 6% of Si's, and 10% of H's). ", "in_order": [{"state": "the surface before the step", "is": "a minimum", "lengths_Å": {"Si79–O96": 1.59}, "bonded_neighbours_Å": {"Si79": "O96 1.59, O70 1.61, O80 1.65, O68 1.65", "O96": "Si79 1.59, Si97 1.66"}, "bader_charges_e": {"Si79": 3.24, "O96": -1.63}, "gap_eV": {"r²SCAN+rVV10": 5.6, "HSE06-D3(BJ)": 6.5}, "band_edges_from_the_vacuum_eV": {"r²SCAN+rVV10": {"highest_filled": -7.0, "lowest_empty": -1.4}, "HSE06-D3(BJ)": {"highest_filled": -7.68, "lowest_empty": -1.18}}, "dipole_e_Å": -0.08, "angles_deg": {"Si79–O96–Si97": 143}}, {"state": "the arriving gas", "is": "a molecule of HCl", "lengths_Å": {"Cl138–H139": 1.28}, "stiff_vibrations_per_cm": [2979], "bonded_neighbours_Å": {"Cl138": "H139 1.28", "H139": "Cl138 1.28"}, "bader_charges_e": {"Cl138": -0.3, "H139": 0.3}, "homo_lumo_gap_eV": {"r²SCAN+rVV10": 7.79, "HSE06-D3(BJ)": 8.3}}, {"state": "the adsorbed complex", "is": "a minimum off the path, the lowest that was found with the gas whole, which may lie at another site", "energy_eV": -0.4, "lengths_Å": {"Cl138–H139": 1.31, "H139–O92": 1.75, "H139–Si72": 2.82}, "bonded_neighbours_Å": {"Si72": "O94 1.59, O70 1.62, O92 1.64, O60 1.64", "O92": "H93 0.97, Si72 1.64", "Cl138": "H139 1.31", "H139": "Cl138 1.31"}, "bader_charges_e": {"Si72": 3.24, "O92": -1.5, "Cl138": -0.45, "H139": 0.41, "sum over the atoms from the gas": -0.04}, "gap_eV": {"r²SCAN+rVV10": 5.44, "HSE06-D3(BJ)": 6.33}, "dipole_e_Å": -0.36}, {"state": "the path's start", "is": "a minimum", "energy_eV": 0.83, "lengths_Å": {"Si79–Cl138": 2.24, "O96–H139": 0.97, "Cl138–H139": 3.59, "Si79–O96": 1.83}}, {"state": "the saddle", "is": "a saddle", "energy_eV": 0.96, "lengths_Å": {"Si79–Cl138": 2.14, "O96–H139": 0.97, "Cl138–H139": 3.45, "Si79–O96": 2.09}, "angles_deg": {"H139–Cl138–Si79": 48, "O96–Si79–Cl138": 80, "Cl138–H139–O96": 37, "Si79–O96–H139": 110}, "bonded_neighbours_Å": {"Si79": "O80 1.64, O70 1.65, O68 1.71, O96 2.09, Cl138 2.14", "O96": "H139 0.97, Si97 1.73, Si79 2.09", "Cl138": "Si79 2.14", "H139": "O96 0.97"}, "bader_charges_e": {"Si79": 3.16, "O96": -1.49, "Cl138": -0.75, "H139": 0.66}, "gap_eV": {"r²SCAN+rVV10": 5.68, "HSE06-D3(BJ)": 6.64}, "dipole_e_Å": 0.05}, {"state": "intermediate 1", "is": "a minimum", "energy_eV": 0.12, "lengths_Å": {"Si79–Cl138": 2.05, "O96–H139": 0.96, "Cl138–H139": 2.16, "Si79–O96": 3.55}}, {"state": "the path's end", "is": "a minimum", "energy_eV": 0.13, "lengths_Å": {"Si79–Cl138": 2.02, "O96–H139": 0.96, "Cl138–H139": 3.83, "Si79–O96": 3.61}, "bonded_neighbours_Å": {"Si79": "O70 1.60, O80 1.64, O68 1.65, Cl138 2.02", "O96": "H139 0.96, Si97 1.66", "Cl138": "Si79 2.02", "H139": "O96 0.96"}, "bader_charges_e": {"Si79": 3.17, "O96": -1.47, "Cl138": -0.75, "H139": 0.65}, "gap_eV": {"r²SCAN+rVV10": 5.18, "HSE06-D3(BJ)": 6.1}, "dipole_e_Å": -0.17}, {"state": "the surface after the step", "is": "a minimum", "lengths_Å": {"Si79–Cl138": 2.03}, "bonded_neighbours_Å": {"Si79": "O70 1.59, O80 1.64, O68 1.65, Cl138 2.03", "Cl138": "Si79 2.03"}, "bader_charges_e": {"Si79": 3.17, "Cl138": -0.76}, "gap_eV": {"r²SCAN+rVV10": 5.67, "HSE06-D3(BJ)": 6.55}, "band_edges_from_the_vacuum_eV": {"r²SCAN+rVV10": {"highest_filled": -7.19, "lowest_empty": -1.52}, "HSE06-D3(BJ)": {"highest_filled": -7.86, "lowest_empty": -1.31}}, "dipole_e_Å": -0.2}, {"state": "the leaving gas", "is": "a molecule of SiC₃H₁₀O", "lengths_Å": {"O96–H139": 0.96}, "bonded_neighbours_Å": {"O96": "H139 0.96, Si97 1.66", "H139": "O96 0.96"}, "bader_charges_e": {"O96": -1.45, "H139": 0.63}, "homo_lumo_gap_eV": {"r²SCAN+rVV10": 6.55, "HSE06-D3(BJ)": 6.94}}]}, "structures": {"about": "Positions in Å of the reacting groups and the atoms that hold them, with the vacuum along +z. The minima and saddles are r²SCAN+rVV10's. The slab is periodic in its plane, so two bonded atoms may be printed a cell apart.", "the path's start": "O68 11.76 6.19 13.43; O70 9.76 6.95 14.60; Si79 11.27 6.54 15.07; O80 12.28 7.78 15.44; O96 12.04 4.92 15.44; Si97 13.09 4.27 16.70; C98 12.05 3.52 18.02; H99 11.66 4.26 18.73; H100 11.20 3.00 17.56; H101 12.64 2.77 18.57; C102 13.99 2.96 15.74; H103 13.27 2.24 15.32; H104 14.60 3.37 14.93; H105 14.64 2.39 16.40; C106 14.12 5.71 17.24; H107 13.48 6.54 17.55; H108 14.74 5.41 18.09; H109 14.79 6.05 16.44; Cl138 10.58 6.41 17.20; H139 12.03 4.38 14.62", "the saddle": "O68 11.73 6.11 13.42; O70 9.81 6.93 14.72; Si79 11.37 6.46 15.05; O80 12.28 7.77 15.45; O96 12.85 5.01 15.30; Si97 14.15 4.66 16.39; C98 13.48 3.48 17.66; H99 12.81 3.98 18.36; H100 12.90 2.69 17.15; H101 14.28 3.00 18.22; C102 15.42 3.85 15.30; H103 15.05 2.94 14.84; H104 15.74 4.53 14.50; H105 16.31 3.59 15.88; C106 14.69 6.27 17.11; H107 13.85 6.81 17.54; H108 15.42 6.09 17.90; H109 15.16 6.91 16.36; Cl138 10.88 5.79 17.02; H139 12.84 4.40 14.55", "the path's end": "O68 11.76 6.07 13.42; O70 9.73 7.08 14.79; Si79 11.24 6.56 14.91; O80 12.19 7.81 15.41; O96 14.37 4.82 15.38; Si97 15.35 5.29 16.64; C98 14.75 4.43 18.19; H99 13.72 4.72 18.40; H100 14.77 3.34 18.09; H101 15.36 4.70 19.05; C102 17.08 4.82 16.16; H103 17.16 3.74 15.98; H104 17.36 5.34 15.24; H105 17.82 5.09 16.92; C106 15.25 7.12 16.92; H107 14.23 7.46 17.08; H108 15.83 7.39 17.81; H109 15.68 7.68 16.08; Cl138 11.40 5.06 16.25; H139 14.81 4.40 14.64"}, "notes_on_the_results": {"doubts": ["The path's start lies 1.22 eV above the adsorbed complex. No path up to it was converged, so a higher saddle may lie there.", "At the path's start Cl138–H139 parted already. No saddle was located for that, and one may lie higher."]}, "run_times": ["search for the step's paths with the learned potential PET-MAD and D3(BJ) (139 atoms): 5,257 s on 16 vCPUs (AMD EPYC).", "starts for a second search with the learned potential PET-MAD and D3(BJ) (139 atoms): 667 s on 8 vCPUs (AMD EPYC).", "searches for saddles and their ends with a learned potential, and not DFT (139 atoms): 265 s on one shared H100.", "single points on a second search's paths with the learned potential PET-MAD and D3(BJ) (139 atoms): 488 s on 4 vCPUs (AMD EPYC).", "search for the lowest product with the learned potential PET-MAD and D3(BJ) (139 atoms): 588 s on 16 vCPUs (AMD EPYC).", "first guesses at the step's saddles with the learned potential PET-MAD and D3(BJ) (139 atoms): 652 s on 16 vCPUs (AMD EPYC).", "relaxations with a learned potential, and not DFT (124 atoms): 48 s on one shared H100.", "checks of the proposed structures with the learned potential PET-MAD and D3(BJ) (139 atoms): 140 s on 8 vCPUs (AMD EPYC).", "single points of a molecule or a capped cluster in HSE06-D3(BJ), ωB97M-V, r²SCAN+rVV10, in a triple-zeta basis, in PySCF, 7 runs (2 to 23 atoms): 6 to 178 s each on 8 vCPUs (AMD EPYC, Intel Xeon).", "CCSD(T) of a molecule or a capped cluster in a triple-zeta basis, with MP2 in a quadruple-zeta one, in PySCF, 4 runs (21 to 23 atoms): 617 to 1,918 s each on 16 vCPUs (AMD EPYC, Intel Xeon).", "CCSD(T) of a molecule or a capped cluster in a triple-zeta basis, with MP2 in a quadruple-zeta one, in PySCF, 3 runs (2 to 15 atoms): 8 to 86 s each on 8 vCPUs (AMD EPYC, Intel Xeon)."]}